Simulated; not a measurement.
{"formula": "BaGa4Se7", "space_group": "Pc", "property": "the gap and the moments in a hybrid functional", "method": {"name": "a hybrid functional, starting from the crystal as relaxed in r²SCAN+rVV10", "program": "dft", "settings": {"hybrid": "r2SCAN0"}, "run_in": "r²SCAN0", "as_run": ["The DFT code calculated the crystal as relaxed in r²SCAN+rVV10, with no atom moved, in r²SCAN0, which has 25% exact exchange at every range, with the rest of exchange and correlation from r²SCAN."], "in_general": "Bands and any moments are made self-consistent in the hybrid from the ground state's magnetic order, with atoms held and without spin–orbit coupling. The less a crystal screens, the more exact exchange it needs. In our tests against 125 nonmagnetic solids' measured gaps, HSE06 was mostly nearer where PBE0 gave under 5 eV, which averaged 0.5 too wide. PBE0 was nearer above. Beyond 6.5 eV both fell short. The DFT code gives the levels and the moments, and our own scripts find the band edges among them."}, "notes": ["The DFT code calculated the crystal as relaxed in r²SCAN+rVV10, with no atom moved, in r²SCAN0, which has 25% exact exchange at every range, with the rest of exchange and correlation from r²SCAN."], "structure": {"cell": {"a": 7.648, "b": 6.523, "c": 14.711, "beta": 121.09}, "sites": [["Ba", "2a", 0, 0.1457, 0], ["Ga", "2a", 0.0737, 0.3431, 0.3194], ["Ga", "2a", 0.3287, 0.1359, 0.8219], ["Ga", "2a", 0.558, 0.3351, 0.3059], ["Ga", "2a", 0.5669, 0.4896, 0.0471], ["Se", "2a", 0.2387, 0.3928, 0.5048], ["Se", "2a", 0.2366, 0.481, 0.7373], ["Se", "2a", 0.4673, 0.0097, 0.2231], ["Se", "2a", 0.5622, 0.1339, 0.0082], ["Se", "2a", 0.7492, 0.4696, 0.7429], ["Se", "2a", 0.7826, 0.3514, 0.4929], ["Se", "2a", 0.9968, 0.0041, 0.7672]], "relaxed_in": "r²SCAN+rVV10", "starting_structure": "a measured one from the Crystallography Open Database"}, "values": {"band_gap_by_r²SCAN0_in_eV": 3.55}, "notes_on_the_results": {"notes": ["Band gap (r²SCAN0): 3.55 eV, direct, at Γ. r²SCAN+rVV10's own gap is 2.12 eV, and direct."]}, "run_times": {"this_calculation": ["r²SCAN0 single point with band energies (24 atoms, 18 k-points, bands at 7 k-points): 2.1 min on 32 vCPUs (Intel Xeon)."]}}